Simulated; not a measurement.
{"formula": "KGdP2O7·2H2O", "space_group": "P2_1/c", "property": "lattice thermal conductivity", "of": {"temperature_K": 300}, "method": {"name": "the phonons' Boltzmann equation with three-phonon, four-phonon and isotope scattering but none by spins, and wave-like tunnelling between branches, on forces from r²SCAN", "program": "The DFT code, phono3py 4.13 and FourPhonon 1.3, with our own scripts for the force constants", "known_error": "In our tests near 300 K, some in PBEsol, crystals that were too anharmonic for this method or had imaginary modes came out at 0.3 to 4 times the measured value."}, "notes": ["The crystal is taken as perfectly ordered, and any mixing of its elements on one kind of site, as in a solid solution, would usually lower the conductivity, and greatly if their masses differ widely.", "The forces are those of the ferromagnetic state that was calculated, at 0 K. Heat that the spins carry is left out, and so is their scattering of phonons. That scattering would lower the lattice's part, above all where the spins are disordered. In our test at 300 K, MnF₂, MnO and MnTe, and NiO and Fe₂O₃ with a U, came out at 0.7 to 1.4 times their measured conductivities, but Cr₂O₃ at 3.4 times.", "An element's sites are numbered in the order in which the structure lists them.", "Wavevectors q are in the reciprocal axes of the conventional cell.", "The remaining notes are on the crystal's structure and ground state.", "The gap in r²SCAN is typically 20 to 30% too narrow, by our tests.", "r²SCAN can choose the wrong magnetic order, or give one to a crystal that really has none."], "caution": "Some of these results are doubtful; see the notes after them.", "structure": {"cell": {"a": 7.76, "b": 10.51, "c": 10.229, "beta": 93.01}, "sites": [["K", "4e", 0.2514, 0.2213, 0.1512], ["Gd", "4e", 0.2518, 0.6187, 0.3316], ["H", "4e", 0.1566, 0.6052, 0.0423], ["H", "4e", 0.291, 0.0076, 0.5441], ["H", "4e", 0.4219, 0.0776, 0.368], ["H", "4e", 0.4629, 0.192, 0.4577], ["P", "4e", 0.0316, 0.654, 0.6236], ["P", "4e", 0.3921, 0.6045, 0.6668], ["O", "4e", 0.0414, 0.7357, 0.2187], ["O", "4e", 0.0609, 0.6958, 0.4842], ["O", "4e", 0.1306, 0.0758, 0.8652], ["O", "4e", 0.1912, 0.5587, 0.666], ["O", "4e", 0.2259, 0.5497, 0.0991], ["O", "4e", 0.3772, 0.1252, 0.441], ["O", "4e", 0.4147, 0.7123, 0.765], ["O", "4e", 0.4253, 0.6461, 0.528], ["O", "4e", 0.4894, 0.014, 0.2122]], "relaxed_in": "r²SCAN", "starting_structure": "a calculated one from the Materials Project"}, "values": {"conductivity_W_per_m_K": null}, "ground_state": {"method": "r²SCAN", "program": "dft", "energy_above_hull_meV_per_atom": 21, "magnetic_order": "ferromagnetic", "kind_of_order_is_decided_in_this_method": false}, "notes_on_the_results": {"notes": ["The conductivity isn't settled, since at 300 K the calculated widths of its phonons are on average 46.2% of their frequencies, counting none as over 100%, and we trust this perturbation theory only up to 8%. Without four-phonon scattering, whose calculated rates are unsure once they are so high, the mean width would be 10.3%. The fitted force constants give no imaginary phonon.", "The solution itself came to 1.18 W/(m K), as a mean over directions. That and the figures below may be far off, and count as no values. In our tests, crystals that were too anharmonic mostly came out at 0.4 to 0.9 times their measured conductivities, but CuI at 4 times. The force constants were fitted to the forces in 70 randomly displaced supercells, with Born charges found by perturbation theory with PBEsol, on the crystal as relaxed in that.", "By direction, the solution came to 1.06 W/(m K) along a, 1.25 along b and 1.22 along c.", "The heat capacity is 2.05 MJ/(m³ K). In displacements as large as classical thermal motion's, the cubic forces are 15% of the harmonic ones. The strongest bonds set that figure, which says little of a loosely held atom. Over all the modes, most of which carry little heat, the phonons' widths are on average 46.2% of their frequencies, and would be 10.3% without four-phonon scattering. Four-phonon collisions make 61% of the scattering of those that carry the heat.", "Half of the heat is carried by phonons below 104 cm⁻¹, and nine tenths below 611, in a spectrum that reaches 3732 and whose widest gap runs from 1698 to 3378. Half is carried by free paths of over 0.17 nm, in modes that hold 5.4% of the heat capacity. Half is carried by phonons that are faster than 0.94 km/s, and half by those that live longer than 0.21 ps. These medians follow whichever modes still carry the heat, so more scattering can raise them.", "By frequency, in steps of 100 cm⁻¹ from zero, the shares of the heat are 48, 24, 14, 2, 0, 1, 0, 0, 4 and 0%, with 5% above 1000. By branch, counted from the lowest at each wavevector, the first 6 carry 2, 11, 3, 8, 1 and 4%, and the other 198 together 72%.", "These are the 8 modes with the largest shares of the heat on this mesh of 45 wavevectors, each with its number of equivalent wavevectors, its frequency, speed and lifetime, and their joint share: branch 2 at q = (1/5, 0, 0), ×2, 20 cm⁻¹, 2.5 km/s, 0.91 ps, 6.5%; branch 4 at q = (1/5, 0, 0), ×2, 38 cm⁻¹, 3.2 km/s, 0.25 ps, 3.1%; branch 6 at q = (1/5, 0, −1/3), ×2, 56 cm⁻¹, 2.1 km/s, 0.37 ps, 2.2%; branch 2 at q = (1/5, 0, −1/3), ×2, 34 cm⁻¹, 2.7 km/s, 0.20 ps, 2.0%; branch 8 at q = (1/5, 1/3, 1/3), ×4, 65 cm⁻¹, 1.1 km/s, 0.37 ps, 1.1%; branch 4 at q = (0, 1/3, 0), ×2, 41 cm⁻¹, 2.9 km/s, 0.08 ps, 1.1%; branch 2 at q = (0, 0, 1/3), ×2, 26 cm⁻¹, 2.2 km/s, 0.12 ps, 1.0%; branch 4 at q = (1/5, 1/3, 0), ×4, 40 cm⁻¹, 2.1 km/s, 0.08 ps, 1.0%. The modes nearest Γ also stand for the longer waves that the mesh misses, so their shares, and those of the lowest frequencies, depend on the mesh. The four-phonon rates are sampled at random, so the lifetime and share of a mode that is scattered mostly that way can be far off.", "It would be 9% higher without four-phonon scattering, the same with one isotope of each element, and the same by relaxation times, which treat every collision as resisting the flow. Tunnelling between modes gives 98% of it, or 1.1 W/(m K), which is left out of the shares of the heat above. In grains of 100 nm, whose walls scatter every phonon, it is 1.18 W/(m K), or 100% as much. That includes 1.1 W/(m K) of tunnelling, which was calculated again with the walls' scattering added to the modes' widths. Of the heat in those grains, tunnelling aside, half is carried below 104 cm⁻¹ and nine tenths below 612, and the lowest three branches carry 16%. With tunnelling, the conductivity within such a grain is 1.06 W/(m K) along a, 1.25 along b and 1.22 along c. Tunnelling isn't calculated again for the mean values without four-phonon scattering and with one isotope of each element, but is held at 1.1 W/(m K).", "By the fitted force constants, the lowest optical mode at Γ is 28 cm⁻¹, with 50% of its kinetic energy on O (16% on O1 and 12% on O2), 27% on K and 17% on Gd; and the lowest mode of the waves that double the cell, at q = (0, 1/2, 0), is 22 cm⁻¹, with 55% of its kinetic energy on O (13% on O2 and 12% on O3), 22% on Gd and 15% on K. Under 40 cm⁻¹ the fit can be off by tens of cm⁻¹, and can hide a weak instability. A mode can be low because its atoms are heavy, so these shares needn't show which atom is held most loosely.", "At 300 K its phonons are strongly damped. Heat then also shifts their frequencies, which is left out, and can change the value by a third or more. The widths and the four-phonon share may be too high, and the conductivity too low, since the crystal has stiff bonds, with phonons up to 3732 cm⁻¹, and where such bonds swing, as in a molecular ion, this method can overstate four-phonon scattering. Hydrogen's zero-point motion is large, and its effect on the force constants is left out. In our test, r²SCAN gave LiH 1.5 times its measured conductivity, and NaH 3 times a pressed pellet's.", "In its harmonic spectrum, by frozen waves, a mode at Γ or on the zone's boundary is too soft, beside the calculation's noise, to be sure of its frequency or that it's real.", "The remaining notes are on the crystal's structure and ground state.", "Learned potentials relaxed some other structures of this formula and put them higher, and DFT didn't calculate them, so one may still be lower.", "The magnetic order is undecided, since the lowest states are too close to rank with confidence."]}, "run_times": {"this_property": ["Drawing of randomly displaced supercells: 18 s on 4 vCPUs (Intel Xeon).", "r²SCAN single point, 74 runs (spin-polarised): from 27 s (272 atoms, 1 k-point) to 7.6 min (340 atoms, 4 k-points) on 16 vCPUs, summing to 2.1 h.", "PBEsol single point, 2 runs (68 atoms, spin-polarised): 21 s (12 k-points) and 52 s (54 k-points) on 16 vCPUs (Intel Xeon).", "PBEsol relaxation (68 atoms, 12 k-points, spin-polarised, 14 steps): 73 s on 16 vCPUs (Intel Xeon).", "PBEsol single point with band energies, 2 runs (68 atoms, 54 k-points, spin-polarised): 1.9 min (bands at 24 k-points) and 1.9 min (bands at 61 k-points) on 16 vCPUs (Intel Xeon).", "PBEsol DFPT permittivity and Born charges with their ground state (68 atoms, 12 k-points, further k-points of its own for the field's response, spin-polarised): 4.3 min on 16 vCPUs (Intel Xeon).", "phono3py and FourPhonon, phonon Boltzmann transport with three-phonon scattering and randomly sampled four-phonon processes, after a fit of force constants to given forces (68 atoms, 45 three-phonon q-points): 34 min on 32 vCPUs (AMD EPYC).", "Together these used 54 vCPU-hours."]}}